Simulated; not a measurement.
{"formula": "Cs2KRuCl6", "space_group": "Fm-3m", "property": "electric field gradients and quadrupole couplings", "method": {"name": "r²SCAN+rVV10", "program": "dft", "known_error": "In our tests on 74 crystals, none a known magnet or with a U, 83 quadrupole couplings lay typically 10% from the measured ones, but small ones can be far off, and in four salts with nearly degenerate d orbitals Fe's Mössbauer splittings were mostly 1.6 to 3 times too large."}, "notes": ["The gradients are for atoms at rest. Vzz is the tensor's principal value of largest size. A coupling is the size of eQVzz/h, for the isotope's tabulated quadrupole moment Q (Stone, IAEA, INDC(NDS)-0833, 2021).", "The remaining notes are on the crystal's structure and ground state.", "Without a U, the gap in r²SCAN+rVV10 of a compound with moments on an open d shell can be several times too narrow.", "r²SCAN+rVV10 can choose the wrong magnetic order, or give one to a crystal that really has none."], "caution": "The crystal's structure or ground state is in some doubt; see the notes after the results.", "structure": {"cell": {"a": 10.57}, "sites": [["Cs", "8c", 0.25, 0.25, 0.25], ["K", "4a", 0, 0, 0], ["Ru", "4b", 0.5, 0.5, 0.5], ["Cl", "24e", 0.2761, 0, 0]], "relaxed_in": "r²SCAN+rVV10", "starting_structure": "a calculated one from the Alexandria database"}, "values": {"sites": {"Cs": {"Vzz_1e21_V_per_m2": 0.42, "asymmetry": 0.79, "isotope": "133Cs", "quadrupole_coupling_size_MHz": 0.035, "highest_NQR_line_MHz": 0.007}, "K": {"Vzz_1e21_V_per_m2": 0.032, "asymmetry": 0.22, "isotope": "39K", "quadrupole_coupling_size_MHz": 0.047, "highest_NQR_line_MHz": 0.024}, "Ru": {"Vzz_1e21_V_per_m2": 18.5, "asymmetry": 0.05, "isotope": "101Ru", "quadrupole_coupling_size_MHz": 206, "highest_NQR_line_MHz": 61.7}, "Cl": {"Vzz_1e21_V_per_m2": 14.6, "asymmetry": 0.18, "Vzz_axis": "along ⟨100⟩ (towards a neighbouring Ru)", "isotope": "35Cl", "quadrupole_coupling_size_MHz": 28.9, "highest_NQR_line_MHz": 14.5}}}, "ground_state": {"method": "r²SCAN+rVV10", "program": "dft", "energy_above_hull_meV_per_atom": 11, "magnetic_order": "ferromagnetic", "kind_of_order_is_decided_in_this_method": false}, "notes_on_the_results": {"notes": ["The gradients are those of the magnetic state, whose order, uneven filling of the orbitals or slight distortion can give a site a gradient or an asymmetry that the structure's symmetry forbids. Where it makes a site's atoms differ, the largest is given. Vzz runs from +0.35 to +0.42 at Cs and from +0.01 to +0.03 at K. An NQR line leaves out the hyperfine field of that order, which would split it.", "The remaining notes are on the crystal's structure and ground state.", "A distortion to a lower symmetry shifts atoms by up to 0.01 Å, which is averaged out in the structure that is given.", "The ground state leaves out spin–orbit coupling, which is strong on Ru, and can change or remove the moments, and with them the order and any gap."]}, "run_times": {"this_property": ["r²SCAN+rVV10 single point with electric field gradients, with its SCF unconverged, 4 runs (40 atoms, 64 k-points, spin-polarised): 12 to 34 min each on 16 vCPUs (Intel Xeon), summing to 92 min.", "r²SCAN+rVV10 single point with electric field gradients, 2 runs (40 atoms, 64 k-points, spin-polarised): 20 to 21 min each on 32 vCPUs (Intel Xeon).", "r²SCAN+rVV10 single point, with its SCF unconverged (40 atoms, 64 k-points, spin-polarised): 14 min on 16 vCPUs (Intel Xeon).", "r²SCAN+rVV10 single point (40 atoms, 64 k-points, spin-polarised): 16 min on 32 vCPUs (Intel Xeon).", "Together these used 59 vCPU-hours."]}}